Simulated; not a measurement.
{"formula": "La3CF5", "space_group": "C2/c", "property": "spin–orbit splittings at the band edges", "method": {"name": "r²SCAN with spin–orbit coupling", "program": "dft", "known_error": "In our tests on 11 semiconductors with no atom heavier than tellurium, r²SCAN's split-off energies were typically 5% under the measured ones (in Carrier and Wei, arXiv:cond-mat/0403409), while its gaps are usually too narrow, and its spin splittings have had only one test against measurement (Sakano et al., arXiv:1205.3005)."}, "notes": ["The bands, and so the gap, were made self-consistent with spin–orbit coupling, with no atom moved.", "The crystal has an inversion, which with time reversal keeps every level twofold, so no band's spins are split.", "The remaining notes are on the crystal's structure and ground state.", "The gap of a halide in r²SCAN is typically 25 to 35% too narrow, by our tests."], "values": {"r²SCAN_gap_without_the_coupling_eV": 2.45, "r²SCAN_gap_with_the_coupling_eV": 2.45, "valence_top_at": "Γ", "conduction_bottom_at": "Γ", "valence_spin_splitting_meV": 0, "valence_spin_splitting_coefficient_α_eV_Å": 0, "conduction_spin_splitting_meV": 0, "conduction_spin_splitting_coefficient_α_eV_Å": 0}, "structure": {"cell": {"a": 11.84, "b": 8.364, "c": 13.842, "beta": 115.41}, "sites": [["La", "8f", 0.0735, 0.1123, 0.4269], ["La", "8f", 0.0742, 0.3593, 0.9186], ["La", "8f", 0.2325, 0.1246, 0.7334], ["C", "8f", 0.0411, 0.1339, 0.5867], ["F", "8f", 0.0455, 0.3908, 0.0902], ["F", "8f", 0.1299, 0.3847, 0.7617], ["F", "8f", 0.1348, 0.1366, 0.2553], ["F", "8f", 0.2045, 0.3795, 0.4203], ["F", "8f", 0.2205, 0.1326, 0.915]], "relaxed_in": "r²SCAN", "starting_structure": "a guess, made by putting other elements into another crystal's structure, and relaxing or resizing it with learned potentials"}, "ground_state": {"method": "r²SCAN", "program": "dft", "energy_above_hull_meV_per_atom": 0, "magnetic_order": "none"}, "notes_on_the_results": {"notes": ["Without the coupling, neither edge is a threefold level that lies clear of the other bands, so no split-off energy is given."]}, "run_times": {"this_property": ["r²SCAN+SOC single point with band energies (36 atoms, 24 k-points, with a search for the band edges over many further k-points): 85 s on 16 vCPUs (AMD EPYC)."]}}